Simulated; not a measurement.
{"formula": "C16H12CoO6", "space_group": "P2_1/c", "property": "relaxed structure and formation energy", "method": {"name": "r²SCAN+rVV10", "program": "dft", "known_error": "On molecular and organic crystals with hydrogen in our tests, none with a Hubbard U, it put 14 formation energies 0.1 eV per atom below their measured enthalpies, and made volumes 5% too small, on average. Its competing phases and elements may have used any of our builds. Put on one zero, their energies agreed within 0.13 meV per atom in nine of ten, but about one magnetic run in fifty ended in another state."}, "notes": ["The hull is built from a list of measured and predicted phases of these elements, in the same method. Most of those were relaxed by a learned potential and then loosely by DFT, which in a few left the potential's cell as it was.", "In our tests the cohesive energies of 22 transition metals missed by 0.4 eV per atom on average, and a compound carries its elements' errors in proportion.", "The formation energy leaves out zero-point energy, which matters with so much hydrogen.", "An organic compound can lie far above the hull and still keep, since its bonds change only over high barriers.", "The groups are judged by their atoms' distances, and leave out bonds to metals.", "A label such as H1 counts that element's sites, in the structure's order.", "Our list of phases has no other structure of this formula, so none was compared.", "Without a U, the gap in r²SCAN+rVV10 of a compound with moments on an open d shell can be several times too narrow.", "r²SCAN+rVV10 can choose the wrong magnetic order, or give one to a crystal that really has none."], "caution": "Some of these results are doubtful; see the notes after them.", "structure": {"cell": {"a": 11.844, "b": 6.478, "c": 8.604, "beta": 95.05}, "sites": [["Co", "2a", 0, 0, 0], ["H", "4e", 0.0817, 0.0641, 0.4666], ["H", "4e", 0.1815, 0.1552, 0.6188], ["H", "4e", 0.229, 0.0563, 0.4407], ["H", "4e", 0.3124, 0.6063, 0.7263], ["H", "4e", 0.3569, 0.2356, 0.0452], ["H", "4e", 0.4997, 0.6945, 0.8476], ["C", "4e", 0.1137, 0.7166, 0.2508], ["C", "4e", 0.1625, 0.1413, 0.493], ["C", "4e", 0.2267, 0.6419, 0.3215], ["C", "4e", 0.2421, 0.0395, 0.9103], ["C", "4e", 0.3229, 0.7577, 0.2993], ["C", "4e", 0.3488, 0.096, 0.9766], ["C", "4e", 0.4293, 0.7055, 0.3677], ["C", "4e", 0.4442, 0.5281, 0.4603], ["O", "4e", 0.0239, 0.6738, 0.3119], ["O", "4e", 0.1168, 0.6744, 0.6293], ["O", "4e", 0.1485, 0.1577, 0.9243]], "relaxed_in": "r²SCAN+rVV10", "before_relaxation": {"source": "a measured one from the Crystallography Open Database", "space_group": "P2_1/c", "cell": {"a": 12.028, "b": 6.702, "c": 8.628, "beta": 97.22}, "sites": [["Co", "2a", 0, 0, 0], ["H", "4e", 0.1093, 0.0684, 0.4383], ["H", "4e", 0.1668, 0.1407, 0.6018], ["H", "4e", 0.239, 0.1051, 0.4653], ["H", "4e", 0.3074, 0.639, 0.7419], ["H", "4e", 0.3598, 0.2033, 0.042], ["H", "4e", 0.4842, 0.722, 0.8498], ["C", "4e", 0.1097, 0.7146, 0.258], ["C", "4e", 0.1678, 0.1501, 0.491], ["C", "4e", 0.2234, 0.6393, 0.3297], ["C", "4e", 0.2424, 0.0334, 0.9209], ["C", "4e", 0.3171, 0.7482, 0.305], ["C", "4e", 0.3497, 0.0865, 0.9837], ["C", "4e", 0.4241, 0.6982, 0.369], ["C", "4e", 0.4431, 0.5279, 0.4628], ["O", "4e", 0.0224, 0.6718, 0.3142], ["O", "4e", 0.1122, 0.6794, 0.6376], ["O", "4e", 0.1505, 0.1473, 0.9428]]}}, "values": {"formation_energy_eV_per_atom": -0.33, "energy_above_hull_meV_per_atom": 219, "cohesive_energy_eV_per_atom": 5.29, "band_gap_eV": 1.39, "gap_is_direct": false, "least_direct_gap_eV": 1.4, "density_g_per_cm3": 1.81, "volume_Å3_per_atom": 9.39, "magnetic_order": "antiferromagnetic", "kind_of_order_is_decided_in_this_method": false, "net_moment_μB_per_formula_unit": 0.0, "covalent_groups_of_non_metals_per_formula_unit": {"C16H12O6": 1}, "dimensions_of_bonding": 3, "is_polar": false, "nearest_neighbours_Å": {"H–C": 1.08, "C–O": 1.26, "C–C": 1.39, "Co–O": 2.01}, "neighbours": {"Co": "6 O (2 at 2.01, 2 at 2.04 and 2 at 2.18 Å) [CoO₆ octahedron, angles 81 to 99°]", "H1, H2, H3, H4, H5 and H6": "1 C at 1.08 to 1.09 Å", "C1": "2 O at 1.26 Å (124° apart) and 1 C at 1.50 Å", "C2": "3 H at 1.09 Å and 1 O at 1.43 Å", "C3 and C8": "3 C at 1.39 to 1.50 Å", "C4": "1 O at 1.36 Å and 2 C at 1.39 and 1.40 Å", "C5, C6 and C7": "1 H at 1.08 Å and 2 C at 1.39 to 1.40 Å (C–C–C 120 to 122°)", "O1 and O2": "1 C at 1.26 Å and 1 Co at 2.01 to 2.04 Å (C–O–Co 130 to 134°)", "O3": "2 C at 1.36 and 1.43 Å (119° apart) and 1 Co at 2.18 Å"}, "lowest_mixture_of_other_formulas": [{"formula": "H2O", "space_group": "R-3", "share_of_atoms": 0.514, "formation_energy_eV_per_atom": -1.067, "structure_is_from": "the Materials Project"}, {"formula": "C", "share_of_atoms": 0.457}, {"formula": "Co", "share_of_atoms": 0.029}], "energy_above_that_mixture_meV_per_atom": 219}, "measured": ["Measured at an unlisted temperature: a = 12.028 Å, b = 6.702 Å, c = 8.628 Å and β = 97.22° (Gao et al., CrystEngComm, 2012; COD 7208479). The relaxed volume is 4.7% smaller. In the measured cell, the relaxed fractional coordinates put every atom but H within 0.18 Å of its measured place, and every H within 0.44 Å. A measured place of H is often rough, above all where it was found with X-rays, which hardly see H and put it too near the atom that it is bonded to."], "notes_on_the_results": {"notes": ["DFT reaches this structure both by itself and after a learned potential has taken the relaxation's first steps. No distortion of lower symmetry was looked for, except any that an order of spins or orbitals brings, so the crystal may be unstable against one.", "The lowest orders lie so close that the rougher and the final runs rank them differently, so the kind of order isn't decided.", "The formation energy is relative to ferromagnetic fcc Co (lower in r²SCAN+rVV10 than its usual form), H₂ molecules, graphite and O₂ molecules.", "The band gap is indirect, from Γ to a point near k = (0.25, 0.38, −0.33). The least direct gap lies at the zone-boundary point k = (0.5, 0.5, −0.5). Here k is in the reciprocal axes of the conventional cell."]}, "run_times": {"relaxation_and_ground_state": ["The learned potential PET-OMat, first guess at the structure, which DFT may not use (70 atoms): 39 s on 4 vCPUs (AMD EPYC).", "r²SCAN+rVV10 single point, 17 runs: from 7 s (70 atoms, 12 k-points, light settings) to 2.0 min (70 atoms, 60 k-points, spin-polarised) on 16 vCPUs (AMD EPYC), summing to 10 min.", "r²SCAN+rVV10 relaxation, 4 runs (70 atoms, spin-polarised): from 31 s (18 k-points, 2 steps) to 2.1 min (18 k-points, 10 steps) on 16 vCPUs (AMD EPYC), summing to 4.8 min.", "r²SCAN+rVV10 single point with band energies, 3 runs (70 atoms, 60 k-points, spin-polarised): from 1.8 min (bands at 38 k-points) to 3.2 min (bands at 65 k-points) on 16 vCPUs (AMD EPYC), summing to 7.1 min.", "Together these used 6.0 vCPU-hours."]}}